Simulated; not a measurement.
{"property": "adsorption energy", "adsorbate": "MoF6", "adsorbate_name": "molybdenum hexafluoride", "adsorbate_formula": "F6Mo", "surface": "a free sheet of graphene", "series": ["Adsorption of compounds of Mo on a free sheet of graphene, changing the ligands", "Adsorption of the compounds MF6 on a free sheet of graphene, changing the central atom M", "Adsorption of MoF6 on layered materials, changing the material"], "definition": "The energy of the slab with one adsorbate, less those of the relaxed clean slab and the free adsorbate, so that a negative one means binding. It has no zero-point, thermal or spin–orbit term.", "method": "Plane-wave PAW DFT, with a dipole correction and Gaussian smearing of 0.2 eV, extrapolated to none. r²SCAN+rVV10 relaxed the slabs at a cutoff of 570 eV with a shifted 3×3 mesh. rev-vdW-DF2 and RPBE-D3 are self-consistent single points on those structures, at 510 eV. D3 is the dftd3 library's, with zero damping for RPBE. The free adsorbate is in a box, at Γ with 0.01 eV of smearing. The DFT code's cutoffs are the middle of a smooth edge, and its single points have its search for lower electronic states. Its runs with the adsorbate are spin-polarised, with a free moment.", "slab": "The sheet has the bulk crystal's lattice, and one atom is held so that it can't drift. Its cell has 50 C, and one adsorbate on one side, which is 0.77 per nm².", "search": "The learned potential PET-MAD with D3 and another learned potential proposed poses from 240 starts and 48 further moves. DFT took a few steps in 4 trials, and went on to relax 2. The search was for the whole molecule, and didn't look for its reactions, whose products may lie much lower. Starts were put in contact, so a barrier may lie between the gas and a structure here.", "known_errors": "Against 9 measured energies of hydrocarbons, N₂ and CO on graphite or graphene, r²SCAN+rVV10 passed our check. It missed them by 0.01 eV on average (3% of their mean), and changes between like cases by 0.02 eV (7%). The other methods' errors in the energies were 6% in rev-vdW-DF2 and 6% in RPBE-D3. None of those adsorbates had F or Mo, so this case counts as unchecked. In 76 adsorptions of molecules on silicon and, less often, its oxide and nitride, mostly weak ones, the mean differences from our values corrected to CCSD(T) were 8% (0.05 eV) for r²SCAN+rVV10, 10% for rev-vdW-DF2, 12% for ωB97M-V, 15% for RPBE-D3 and 17% for HSE06-D3. In 70 random cases, two searches that were at least as thorough as this one differed by over 0.05 eV in five (by up to 1.2 eV, or about 50%), and in a sixth only one of them found a minimum with the molecule whole. So a lower structure is missed in a few per cent or more. In 25 cases, 1.3 to 2 times the area moved the energy by 0.02 eV on average (1%), and 0.19 at most. In 27 cases on nine crystalline faces, a slab half as thick again moved it by 0.01 eV on average (1%) and 0.08 at most, but on rutile TiO₂(110) the thickness moved it by up to 0.3 eV (12%).", "adsorption_energy_eV": {"r²SCAN+rVV10": -0.61, "rev-vdW-DF2": -0.55, "RPBE-D3": -0.58}, "agreement": "The 3 functionals agree on the sign. They span 0.06 eV, or 10% of r²SCAN+rVV10's value.", "log10_of_the_desorption_rate_per_s": {"about": "Only an estimate, which takes the binding energy for the barrier. Its prefactor of 1e16 per second is assumed, and could be off by two or three powers of ten. Each 0.1 eV of error in the energy is about another, and r²SCAN+rVV10 mostly binds too strongly, so the true rate is probably higher, and may lie outside the range. A reaction may come first.", "150 °C": {"r²SCAN+rVV10": 9, "range_over_the_functionals": [9, 9]}, "300 °C": {"r²SCAN+rVV10": 11, "range_over_the_functionals": [11, 11]}}, "in_r²SCAN+rVV10": {"geometry": {"about": "A bond here is a distance within 0.4 Å of the sum of two covalent radii, or 0.3 Å with H.", "binding": "No atom of it is within bonding distance of the surface, and it has no ordinary hydrogen bond.", "pair_that_comes_nearest_to_a_bond_ang": {"adsorbate Mo to surface C": 3.94}, "height_of_its_lowest_F_over_the_outermost_C_ang": 2.83, "its_most_changed_bonds_free_and_adsorbed_ang": {"Mo–F": [[1.829, 1.861], [1.829, 1.861], [1.829, 1.86], [1.829, 1.84]]}, "largest_move_in_the_slab_but_for_H_ang": {"C": 0.02}, "shortest_distance_to_its_periodic_images_ang": 9.63}, "parts_of_the_energy_eV": {"straining_the_slab": 0.0, "straining_the_adsorbate": 0.06, "joining_the_two_in_those_shapes": -0.67}, "rVV10's_term_within_the_whole_eV": -0.2, "bader_charges_e": {"net_on_the_adsorbate's_atoms": -0.39}, "dipole_of_the_free_adsorbate_debye": 0.0, "work_function_clean_and_covered_eV": [4.27, 5.97], "moments_muB": {"free_adsorbate": 0.0, "clean_slab": 0.0, "slab_with_the_adsorbate": 0.38, "of_which_on_the_adsorbate_by_hirshfeld": 0.37}, "structure": {"about": "In Å, from the slab's nearest atom, with z along the outward normal.", "cell_ang": [[12.274, 0.0, 0.0], [-6.137, 10.629, 0.0], [0.0, 0.0, 21.0]], "adsorbate": ["Mo 0.00 2.82 3.93", "F -1.32 2.06 4.95", "F 1.31 3.58 2.85", "F 1.32 2.05 4.95", "F 0.01 4.34 4.96", "F -0.01 1.31 2.84", "F -1.30 3.59 2.85"], "nearest_atoms_of_the_slab": ["C 0.00 0.00 0.00", "C 2.45 4.25 0.00", "C -2.45 4.25 0.00", "C -1.23 0.71 0.00", "C 1.23 0.71 0.00", "C 2.45 2.83 0.00", "C -2.45 2.83 0.00", "C -1.23 4.96 0.00", "C 1.23 4.96 0.00", "C -1.23 2.13 -0.01", "C 1.23 2.13 -0.01", "C 0.00 4.25 -0.01", "C 0.00 2.83 -0.01"]}}, "orbital_levels_from_the_vacuum_eV": {"about": "An empty level within 1.2 eV of the vacuum is left out.", "r²SCAN+rVV10": {"free_adsorbate": {"highest_filled": -11.13, "lowest_empty": -6.26}}}, "runs_below": "They are those on the slab with its adsorbate, and any that ran out of memory. The references' had like inputs, and are left out with their warnings. The first steps were stopped after six on purpose, which the DFT code can call a failure.", "run_times": ["relaxations with a learned potential, and not DFT (57 atoms): 30 s on one shared H100.", "search for poses with the learned potential PET-MAD-S 1.6.0 and D3 (57 atoms): 704 s on 16 vCPUs (AMD EPYC).", "r²SCAN+rVV10 first steps from several poses in the DFT code (57 atoms): 880 s on 8 vCPUs (Intel Xeon).", "r²SCAN+rVV10 relaxation, 3 runs (57 atoms): 66 to 335 s each on 8 vCPUs (AMD EPYC).", "r²SCAN+rVV10 single point, 2 runs (57 atoms): 344 to 1,328 s each on 8 vCPUs (AMD EPYC, Intel Xeon).", "rev-vdW-DF2 and RPBE single points (57 atoms): 1,104 s on 8 vCPUs (Intel Xeon)."]}